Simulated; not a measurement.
{"step": "CoCl2* + SiH3* → CoCl* + SiH3Cl*", "face": "Co(0001)", "about": "Part of a network of reactions for the thermal atomic layer deposition of Co on itself. The slab was cut from the crystal at rev-vdW-DF2's lattice (a = 2.478, c = 4.003 Å), and is 6.0 Å thick, with its lowest 50% of atoms held. It's a magnet in rev-vdW-DF2, with up to 1.7 μB on an atom, and the learned potentials that proposed its structures take no spin. In rev-vdW-DF2's tests of this slab with Cl, CO and an adatom, a finer k-mesh than the energies' moved an energy of adsorption by up to 0.02 eV (1.2%), a wider cell (where the site was the same) by 0.01 eV (0.7%), and more held layers by 0.02 eV (0.9%), where the percentages are of those energies' mean size. r²SCAN+rVV10 makes the clean slab a stronger magnet than rev-vdW-DF2 does (1.80 μB an atom against 1.67), and can stand apart on it: counted from CH₄ and H₂, it puts a C atom 0.67 eV higher, against at most 0.13 on the pure metals without spin.", "method": "Plane-wave PAW DFT in our DFT code. rev-vdW-DF2 made the structures and vibrations, from starts that learned potentials proposed, and r²SCAN+rVV10, optB88-vdW and RPBE are single points on those structures. optB88-vdW is close kin to rev-vdW-DF2, so their agreement shows little, and RPBE has no dispersion, so it binds large fragments too weakly. A star marks what is adsorbed. Each fragment is alone in its cell on a clean face, where a film that grows is crowded and rough. Energies are electronic, with no zero-point energy unless they say so. The slab is Co64, with its lowest 32 atoms held, in a cell of 0.85 nm² by 30 Å, with a dipole correction. Its k-mesh is 2×2 shifted for structures and 3×3 shifted for energies, which are extrapolated from a Gaussian smearing of 0.2 eV. Each energy had a search for lower electronic states. rev-vdW-DF2's also tested for a magnet, and the other methods have spin only where it found one. Wavenumbers are with the slab held still, so by the reduced mass the stretch of a bond to one of its atoms is too low, by up to about half where that atom is much the lighter. Reactants and products are each at their lowest found, and apart, from runs that aren't among those timed here. For a metal complex that any cycle doses, a whole silane, H2, O2, O3 and N2O, that is only among the forms in which it lands from the gas. Atoms count as bonded within 1.22 times the sum of their covalent radii plus 0.1 Å, and hollows of different stacking aren't told apart.", "search": "The learned potential PET-MAD began 36 scans and 80 guesses with the bonds half made, and refined the lowest. DFT tried 1 of the lowest paths, and a lower one may exist. Moves between sites and conformers are taken to be faster than the step. One calculator jumped between all these structures, which is the likely cause of any warning on its trajectory's energy.", "known_errors": ["Against 15 barriers of small molecules on Ru, Rh, Ir and NiAl, derived from measurements (three are those of functionals that match molecular beams, one of them RPBE), the mean absolute error was 0.41 eV (46% of the mean size) in rev-vdW-DF2, 0.50 (55%) in r²SCAN+rVV10, 0.35 (39%) in optB88-vdW and 0.16 (18%) in RPBE. On average rev-vdW-DF2 put the 7 from the gas 0.56 eV (77%) too low, the 5 splittings on the surface 0.29 eV (31%) too low and the 3 recombinations 0.28 eV (22%) too high. In rev-vdW-DF2, 29 differences between them of over 0.2 eV (0.87 on average) were 58% off, and 86% had the right sign. So rev-vdW-DF2 missed our pass mark (0.2 eV and 25%, with differences under 50% off and 85% right in sign). RPBE met it. Trends between faces are barely tested. No measured case had a halogen, a precursor or a large ligand, or was on Mo or a silicide.", "In all 26 whole reactions that were checked against tabulated enthalpies (of metal halides, carbonyls and RuO₄), all four methods put the way from the gaseous precursor to the film too far uphill, by a mean 1.6 to 1.9 eV a molecule (47% to 57% of the mean size). Their spread doesn't show this error, and how it's shared among the steps is unknown.", "A random 162 steps were searched again on PET-MAD alone, about three times as hard and from another seed. In rev-vdW-DF2 its top was over 0.1 eV lower (about 14% of a typical barrier) in 24, and that much higher in 11. Only 10 of the lower ones were converged saddles that lead to the products, and those were at most 0.5 eV lower.", "As a test of the program alone, VASP made r²SCAN+rVV10 single points on the same structures for 1099 steps of smaller fragments without spin. Its barriers differed from our DFT code's by a mean 0.004 eV (0.6% of their mean size), and by at most 0.03."], "outcome": "In DFT a rough band between a minimum of the reactants and one of the products showed no saddle above both, so the top is the highest minimum on it.", "top_above_the_reactants_eV": {"rev-vdW-DF2": 2.44, "r²SCAN+rVV10": 2.4, "optB88-vdW": 2.23, "RPBE": 1.07, "range": "1.37 eV, 67% of their mean size (0.21 eV without RPBE)"}, "rates": {"about": "By transition-state theory, at kT/h over the highest in free energy of the top and the two sides, with no tunnelling, diffusion or count of equivalent paths. Where two fragments meet, a constant is per site, and is to be multiplied by both coverages. The adsorbate's atoms vibrate harmonically on a rigid slab, with imaginary modes and those under 50 cm⁻¹ raised to that, which understates the entropy of what is loosely bound.", "°C": [200, 300, 400], "forward": {"rev-vdW-DF2_zero_point_change_to_the_top_eV": 0.09, "rev-vdW-DF2_prefactor_over_the_top_at_300_°C_per_s": "5.3e+15", "log10_rate_constant_per_s": {"rev-vdW-DF2": [-11.3, -6.5, -3.1], "r²SCAN+rVV10": [-10.9, -6.2, -2.9], "optB88-vdW": [-9.1, -4.7, -1.5], "RPBE": [3.3, 5.6, 7.2], "range": [14.6, 12.1, 10.3], "range_without_RPBE": [2.2, 1.8, 1.6]}}}, "in_rev-vdW-DF2": {"apart": {"CoCl2*": "Co to 4 Co; Cl to 1 Co (×2)", "SiH3*": "Si to 3 Co; H to 1 Co (×2)", "CoCl*": "Co to 3 Co"}, "along_the_path": {"before": {"eV_against_the_top_on_the_structures_mesh": -2.35, "parting_Co1–Cl2_Å": 2.21, "forming_Cl2–Si4_Å": 4.86, "bonded": "Co to 4 Co; Cl to 1 Co (×2); Si to 3 Co; H to 1 Co (×2)"}, "top": {"eV_against_the_top_on_the_structures_mesh": 0.0, "parting_Co1–Cl2_Å": 5.8, "forming_Cl2–Si4_Å": 2.06, "bonded": "Co to 3 Co"}, "after": {"eV_against_the_top_on_the_structures_mesh": 0.0, "parting_Co1–Cl2_Å": 5.8, "forming_Cl2–Si4_Å": 2.06, "bonded": "Co to 3 Co"}}, "at_the_top": {"bonds_to_the_slab_Å": {"Co1–Co(s)": [2.27, 2.27, 2.27]}, "own_bonds_Å": {"Co1–Cl3": 2.09, "Cl2–Si4": 2.06, "Si4–H5": 1.49, "Si4–H6": 1.49, "Si4–H7": 1.49}, "bader_charge_e": -0.12, "bader_charges_e": {"Co1": 0.37, "Cl2": -0.75, "Cl3": -0.49, "Si4": 2.7, "H5": -0.65, "H6": -0.65, "H7": -0.65}, "work_function_eV": {"clean": 5.21, "with_it": 5.55}, "d_band_centre_of_the_bonded_atoms_when_clean_eV": -1.39, "moment_of_the_cell_μB": {"clean": 106.89, "with_it": 108.86}, "largest_move_of_a_slab_atom_Å": 0.06, "wavenumbers_cm-1": "6 8 16 24 26 27 31 43 119 121 169 438 530 642 643 926 927 931 2181 2192 2193", "structure_Å": "Co1 0.00 0.00 1.74; Cl2 0.36 0.00 7.53; Cl3 0.00 0.03 3.82; Si4 0.46 0.03 9.59; H5 -0.80 -0.55 10.14; H6 0.61 1.43 10.04; H7 1.62 -0.79 10.03; Co(s) 1.28 -0.74 0.01; Co(s) -0.01 1.49 0.02; Co(s) -1.29 -0.74 0.02"}}, "notes": ["SiH3Cl* has no energy, as it relaxed to SiCl* + 3 H*."], "run_times": ["a search for a fragment's poses with the learned potential PET-MAD (67 atoms): 636 s on 16 vCPUs (Intel Xeon).", "a search for a step's saddles with the learned potential PET-MAD (71 atoms): 1,166 s on 16 vCPUs (Intel Xeon).", "rev-vdW-DF2 search for a saddle and its ends in our DFT code, with the learned potential PET-MAD choosing the steps (71 atoms): 5,470 s on 16 vCPUs (Intel Xeon).", "rev-vdW-DF2 relaxation of a slab in our DFT code (64 atoms): 82 s on 16 vCPUs (Intel Xeon).", "rev-vdW-DF2 single point on a slab in our DFT code, with a search for lower electronic states, 3 runs (64 to 71 atoms): 164 to 815 s each on 16 vCPUs (AMD EPYC, Intel Xeon).", "r²SCAN+rVV10 single point on a slab in our DFT code, with a search for lower electronic states, 2 runs (64 to 71 atoms): 351 to 805 s each on 16 vCPUs (AMD EPYC, Intel Xeon).", "optB88-vdW single point on a slab in our DFT code, with a search for lower electronic states, 2 runs (64 to 71 atoms): 218 to 241 s each on 16 vCPUs (AMD EPYC, Intel Xeon).", "RPBE single point on a slab in our DFT code, with a search for lower electronic states, 2 runs (64 to 71 atoms): 110 to 173 s each on 16 vCPUs (AMD EPYC).", "rev-vdW-DF2 force constants of an adsorbate by finite differences in our DFT code, 2 runs (71 atoms): 603 to 849 s each on 16 vCPUs (AMD EPYC)."]}